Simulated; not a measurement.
{"formula": "Rb3Ag2ZnF9", "space_group": "P-3m1", "property": "Bader charges", "method": {"name": "r²SCAN, with Bader's analysis of the density", "program": "our DFT code", "known_error": "In our tests on over 100 crystals, our DFT code's and VASP's mean charges of an element differed by 0.01 e in the median, and by about 0.3 e at most, in perchlorates, where our DFT code's match a calculation with all the electrons."}, "notes": ["Sites are numbered by element in the order of the structure's list, and are given only where an element's atoms differ by 0.05 e or more.", "A Bader charge is not an oxidation state: in a salt it's usually smaller, and in an alloy it also counts how the atoms share the space.", "Our own script averages the atoms' charges, and gives any maximum of the density on a bond between two like atoms of a non-metal or metalloid to those atoms.", "The remaining notes are on the crystal's structure and ground state.", "r²SCAN can choose the wrong magnetic order, or give one to a crystal that really has none."], "caution": "The crystal's structure or ground state is in some doubt; see the notes after the results.", "structure": {"cell": {"a": 6.039, "c": 7.406}, "sites": [["Rb", "1a", 0, 0, 0], ["Rb", "2d", "1/3", "2/3", 0.3354], ["Ag", "2d", "1/3", "2/3", 0.8253], ["Zn", "1b", 0, 0, 0.5], ["F", "3e", 0.5, 0, 0], ["F", "6i", 0.1575, 0.8425, 0.6568]], "relaxed_in": "r²SCAN", "starting_structure": "a calculated one from the Alexandria database"}, "values": {"mean_charges_e": {"Rb": 0.91, "Ag": 1.21, "Zn": 1.54, "F": -0.74}, "charges_of_unlike_sites_e": {"F1": -0.69, "F2": -0.77}, "mean_basin_volumes_Å3": {"Rb": 23.7, "Ag": 14.3, "Zn": 8.2, "F": 14.0}}, "ground_state": {"method": "r²SCAN", "program": "our DFT code", "energy_above_hull_meV_per_atom": 9, "magnetic_order": "antiferromagnetic"}, "notes_on_the_results": {"notes": ["The remaining notes are on the crystal's structure and ground state.", "In its magnetic order, a distortion strains the crystal by up to 0.9% and shifts atoms by up to 0.03 Å, which is averaged out in the structure that is given.", "Without a U, the gap in r²SCAN of a compound with moments on an open d shell can be several times too narrow."]}, "run_times": {"this_property": ["Our DFT code, r²SCAN single point with Bader charges (30 atoms, 72 k-points, spin-polarised): 66 s on 16 vCPUs (Intel Xeon)."]}}